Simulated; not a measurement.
{"stack_from_the_bottom_up": "Mo(110) | Ta-terminated Ta2Si(110)", "subject": "The electrical resistance and the adhesion of a clean, sharp join of two conductors, as at the floor of a via in a chip's wiring.", "series": ["Sharp joins with Mo(110) (what changes is the other conductor, and with it the match of the lattices)", "Sharp joins with Ta-terminated Ta2Si(110) (what changes is the other conductor, and with it the match of the lattices)"], "method": {"structure": "Plane-wave PAW r²SCAN in our DFT code, at 0 K, with a smooth cutoff centred on 450 eV and no spin–orbit coupling. The slab has 94 atoms and 68 Å², with vacuum beyond it and a dipole correction. Its crystals share one plane lattice, at which each bulk was relaxed along the normal. Each lead's outer planes keep that bulk's spacing, and the upper ones move as one block. The rest was relaxed with 12 k-points in the plane and 0.2 eV of Gaussian smearing, without spin.", "search": "The learned potentials PET-MAD-XS and PET-MAD proposed forms, in 675 relaxations and short anneals. Those varied each crystal's translation and twin, and the number of each lead's atoms at its face (by whole formula units), which come from or go to its bulk. 2 of 2 independent searches ended within 0.01 J/m² of PET-MAD's lowest. r²SCAN relaxed 5 forms, and the lowest that kept both leads' crystals whole is given. The faces, their terminations and orientation, and the repeat were chosen, and not searched. The interfaces were kept sharp, so mixing and reaction weren't tried.", "resistance": "Landauer transmission at zero bias between two semi-infinite perfect crystals, from plane-wave PAW DFT in our DFT code, in r²SCAN, PBEsol, LAK (the meta-GGA of Lebeda, Aschebrock and Kümmel) and PBEsol+SOC (with spin–orbit coupling), all on one structure. The junction's potential comes from a slab of 189 atoms, with about 15 Å or more of each crystal, k-points that span 38 Å or more, a Gaussian smearing of 0.1 eV and no search for lower electronic states. Each crystal's potential comes from a bulk run of its own. The plane waves fade out smoothly around 450 eV in r²SCAN, 300 eV in PBEsol, 570 eV in LAK and 300 eV in PBEsol+SOC. The conductance per area, G, is averaged over the electrons' energies at 300 K, with the atoms at rest, and is summed over 74 inequivalent k-points in r²SCAN, on a fixed mesh of 18×8. With G₁ and G₂ the perfect crystals' ballistic conductances, the specific resistance is 1/G − (1/G₁ + 1/G₂)/2, a formula that takes the arriving electrons' directions to be randomised. 1 fΩ m² is 10⁻¹⁵ Ω m².", "adhesion": "The work of adhesion parts two materials. A bare lead is left with a perfect, pure face, for which any atoms come from or go to its bulk. Each half keeps the stack's plane lattice, and was shaken and relaxed by r²SCAN, with no search for reconstructions. The energies are single points with 28 k-points and 0.15 eV of smearing, extrapolated to none, each with a search for lower electronic states, which tries other magnetic orders in r²SCAN only. PBEsol and RPBE use r²SCAN's structures, scaled evenly to their own mean volume of the two leads."}, "checks_and_errors": {"resistance": "This method missed its lab check. On sharp joins of 27 pairs of elemental metals, the main method differed from the resistances measured in cold, mostly sputtered multilayers by a factor of 1.8 on average, with 16 too high, and several off by over threefold. A magnet counted by a quarter of the sum of its two spins' resistances. Without the 4 pairs that mix most in those samples the mean factor was 1.6. Where two pairs' measurements differ by over 75%, it ordered them rightly 83% of the time. Through a layer of h-BN it was many orders of magnitude under the one measurement, whose transferred sheet may not have been in clean contact. We found no usable measurement for a conducting liner, a residue or a compound's join. As a second code, SIESTA with TBtrans repeated 88 of our smaller junctions in PBEsol, on the same structures and by the same formula. Of those, 53 had a liner or residue, and 81 were drawn at random. It gave no result on 2 more. It hadn't finished 2 more. Our DFT code's whole resistance differed from SIESTA's by a median 1.9%, and by at most 17%.", "adhesion": "Works of adhesion missed our lab check, on 12 similar pairs, nearly all with Cu. Clean cells at 0 K differed from the measurements, most of which were made hot, by 99% of their size on average (10 too high).", "our_tests_of_these_stacks": "In 12 stacks, longer leads with refined k-points moved the resistance by under 4%, but by 9% through graphene. In eight, denser k-points moved the work by under 1%. Relaxing 4 Å more of each lead moved the work by up to 3%, and the resistance by up to 4% in six joins and by 5, 9 and 21% through three crystalline films. In 12 joins drawn at random, a search of twice the effort from another seed found a form over 0.01 J/m² lower once, by 0.02 J/m². Another orientation can change both values far more. ", "limits": "A real join is often rough, mixed or contaminated. A small repeat has no widely spaced misfit dislocations, and fixes the crystals' orientation and strain."}, "layers_in_r²SCAN": {"lower Mo": {"crystal": "bcc", "surface_cells": 10, "principal_strains_in_the_plane_percent": [-1.0, -2.0], "strain_along_the_normal_percent": 1.3}, "upper Ta2Si": {"crystal": "CuAl2 type", "surface_cells": 3, "principal_strains_in_the_plane_percent": [2.0, 1.1], "strain_along_the_normal_percent": -1.1, "least_angle_between_its_closest_rows_and_those_of_the_crystal_below_deg": 1}, "atoms_added_to_the_lower_and_the_upper_lead's_perfect_face": [-4, 0]}, "resistance": {"by_method": {"r²SCAN": {"specific_resistance_fOhm_m2": 2.78, "conductance_per_fOhm_m2": 0.2295, "perfect_crystal's_ballistic_conductance_per_fOhm_m2": {"lower Mo": 1.18, "upper Ta2Si": 0.431}, "percent_of_channels_reflected": {"lower Mo": 80.6, "upper Ta2Si": 46.8}, "percent_that_must_reflect_for_want_of_a_channel_at_the_same_wavevector_of_this_cell": {"lower Mo": 64.0, "upper Ta2Si": 1.0}, "change_in_the_resistance_on_every_other_k_point_percent": -4.2}, "PBEsol": {"specific_resistance_fOhm_m2": 2.9, "conductance_per_fOhm_m2": 0.2217, "perfect_crystal's_ballistic_conductance_per_fOhm_m2": {"lower Mo": 1.23, "upper Ta2Si": 0.414}, "percent_of_channels_reflected": {"lower Mo": 82.0, "upper Ta2Si": 46.4}, "percent_that_must_reflect_for_want_of_a_channel_at_the_same_wavevector_of_this_cell": {"lower Mo": 66.0, "upper Ta2Si": 0.0}, "program's_estimate_of_the_k_sum's_error_in_the_conductance_percent": 0.8}, "LAK": {"specific_resistance_fOhm_m2": 2.67, "conductance_per_fOhm_m2": 0.2351, "perfect_crystal's_ballistic_conductance_per_fOhm_m2": {"lower Mo": 1.14, "upper Ta2Si": 0.437}, "percent_of_channels_reflected": {"lower Mo": 79.3, "upper Ta2Si": 46.3}, "percent_that_must_reflect_for_want_of_a_channel_at_the_same_wavevector_of_this_cell": {"lower Mo": 61.0, "upper Ta2Si": 0.0}, "change_in_the_resistance_on_every_other_k_point_percent": -2.8}, "PBEsol+SOC": {"specific_resistance_fOhm_m2": 4.38, "conductance_per_fOhm_m2": 0.1509, "perfect_crystal's_ballistic_conductance_per_fOhm_m2": {"lower Mo": 1.21, "upper Ta2Si": 0.272}, "percent_of_channels_reflected": {"lower Mo": 87.6, "upper Ta2Si": 44.6}, "percent_that_must_reflect_for_want_of_a_channel_at_the_same_wavevector_of_this_cell": {"lower Mo": 78.0, "upper Ta2Si": 0.0}, "change_in_the_resistance_on_every_other_k_point_percent": -5.1}}, "range_across_methods_as_percent_of_their_mean": 53.7, "what_it_adds_to_a_via_of_10_by_10_nm_in_r²SCAN_ohm": 27.8, "specific_resistance_if_the_join_scattered_every_electron_at_random_from_r²SCAN's_leads_fOhm_m2": 1.58}, "adhesion": {"lower Mo | upper Ta2Si": {"work_of_adhesion_J_m2": {"r²SCAN": 4.08, "PBEsol": 4.33, "RPBE": 3.52}, "work_functions_of_the_parted_faces_in_r²SCAN_eV": {"lower half": 4.63, "upper half": 4.12}}}, "other_low_forms": [{"r²SCAN_energy_over_the_given_form_J_m2": 0.033, "r²SCAN_specific_resistance_fOhm_m2": 2.71}], "with_copper_for_comparison": {"Cu(111) | Mo(110)": {"specific_resistance_fOhm_m2": {"r²SCAN": 1.46, "PBEsol": 1.39, "LAK": 1.53}, "work_of_adhesion_J_m2": {"r²SCAN": 3.58, "PBEsol": 3.82, "RPBE": 2.85}}, "Cu(111) | Ta-terminated Ta2Si(110)": {"specific_resistance_fOhm_m2": {"r²SCAN": 3.0, "PBEsol": 3.25, "LAK": 2.83, "PBEsol+SOC": 4.35}, "work_of_adhesion_J_m2": {"r²SCAN": 2.75, "PBEsol": 2.96, "RPBE": 2.06}}}, "bonds_and_charges_in_r²SCAN": {"lower Mo | upper Ta2Si": {"spacing_of_the_two_first_layers_A": 1.04, "their_ranges_of_heights_A": [0.07, 0.06], "pairs_of_the_two_materials": {"Mo-Si": {"shortest_A": 2.46, "within_3.07_A": {"per_nm2": 17.6, "mean_A": 2.5}}, "Mo-Ta": {"shortest_A": 3.02, "within_3.48_A": {"per_nm2": 39.6, "mean_A": 3.15}}}, "atoms_at_the_interface": {"lower Mo": {"Mo": {"atoms": 6, "mean_bader_charge_e": -0.04}}, "upper Ta2Si": {"Ta": {"atoms": 3, "mean_bader_charge_e": 0.94}}}}, "the leads' deeper relaxed planes": {"lower Mo": {"Mo": {"atoms": 20, "mean_bader_charge_e": 0.01}}, "upper Ta2Si": {"Ta": {"atoms": 12, "mean_bader_charge_e": 0.71}, "Si": {"atoms": 6, "mean_bader_charge_e": -1.37}}}, "net_bader_charge_e_per_nm2": {"lower Mo": -0.4, "upper Ta2Si": 0.4}}, "structure": {"about": "The relaxed slab. Its first 20 atoms and its next 21 are perfect crystal, which the lower and the upper lead continue.", "cell_A": [[5.1318, 0.0, 0.0], [-2.4283, 13.2738, 0.0], [0.0, 0.0, 34.0]], "atoms_A": [["Mo", -1.943, 10.619, 8.758], ["Mo", 0.38, 11.946, 8.758], ["Mo", 0.0, 0.0, 8.758], ["Mo", 2.323, 1.327, 8.758], ["Mo", -0.486, 2.655, 8.758], ["Mo", 1.837, 3.982, 8.758], ["Mo", -0.971, 5.31, 8.758], ["Mo", 1.352, 6.637, 8.758], ["Mo", -1.457, 7.964, 8.758], ["Mo", 0.866, 9.292, 8.758], ["Mo", -0.538, 9.955, 6.5], ["Mo", 1.785, 11.283, 6.5], ["Mo", -1.024, 12.61, 6.5], ["Mo", 3.727, 0.664, 6.5], ["Mo", 0.919, 1.991, 6.5], ["Mo", 3.242, 3.318, 6.5], ["Mo", 0.433, 4.646, 6.5], ["Mo", 2.756, 5.973, 6.5], ["Mo", -0.053, 7.301, 6.5], ["Mo", 2.271, 8.628, 6.5], ["Ta", -1.016, 12.615, 22.417], ["Ta", 1.504, 8.191, 22.417], ["Ta", 4.024, 3.766, 22.417], ["Ta", 1.471, 2.268, 23.84], ["Ta", 1.562, 11.118, 23.84], ["Ta", -1.049, 6.693, 23.84], ["Ta", 3.967, 0.839, 23.84], ["Ta", -1.073, 9.689, 23.84], ["Ta", 1.447, 5.264, 23.84], ["Ta", 4.024, 3.766, 25.262], ["Ta", -1.016, 12.615, 25.262], ["Ta", 1.504, 8.191, 25.262], ["Si", 0.153, 1.554, 26.0], ["Si", 0.244, 10.403, 26.0], ["Si", 2.764, 5.978, 26.0], ["Si", 1.459, 3.766, 25.993], ["Si", 1.55, 12.615, 25.993], ["Si", -1.061, 8.191, 25.993], ["Ta", 2.719, 1.554, 26.731], ["Ta", 2.81, 10.403, 26.731], ["Ta", 0.199, 5.978, 26.731], ["Mo", 1.674, 11.17, 15.42], ["Mo", 1.319, 2.17, 15.351], ["Mo", 3.847, 0.785, 15.421], ["Mo", 1.345, 5.183, 15.386], ["Mo", -0.939, 6.775, 15.386], ["Mo", -0.926, 9.787, 15.353], ["Mo", 0.333, 11.929, 13.297], ["Mo", 0.051, 0.019, 13.297], ["Mo", 2.394, 1.292, 13.227], ["Mo", -0.407, 2.683, 13.3], ["Mo", 1.936, 3.952, 13.176], ["Mo", -0.944, 5.266, 13.303], ["Mo", 1.322, 6.68, 13.299], ["Mo", 3.574, 7.995, 13.178], ["Mo", 0.786, 9.263, 13.302], ["Mo", 3.12, 10.654, 13.229], ["Mo", 1.77, 11.288, 11.027], ["Mo", -1.024, 12.61, 11.033], ["Mo", 3.743, 0.659, 11.026], ["Mo", 0.935, 1.988, 11.008], ["Mo", 3.272, 3.307, 11.008], ["Mo", 0.45, 4.658, 11.011], ["Mo", 2.756, 5.973, 10.987], ["Mo", -0.07, 7.289, 11.013], ["Mo", 2.241, 8.64, 11.009], ["Mo", -0.555, 9.959, 11.01], ["Ta", -1.017, 12.615, 16.463], ["Ta", 1.583, 8.225, 16.407], ["Ta", 3.948, 3.734, 16.406], ["Si", 0.304, 10.418, 17.405], ["Si", 2.767, 5.98, 17.327], ["Si", 0.091, 1.538, 17.403], ["Si", 1.549, 12.615, 17.437], ["Si", -1.006, 8.239, 17.357], ["Si", 1.404, 3.717, 17.355], ["Ta", 2.856, 10.415, 18.123], ["Ta", 0.2, 5.978, 18.065], ["Ta", 2.671, 1.541, 18.123], ["Ta", 0.178, 0.054, 19.539], ["Ta", 0.287, 8.901, 19.524], ["Ta", 2.769, 4.482, 19.485], ["Ta", 0.218, 11.903, 19.54], ["Ta", 2.76, 7.475, 19.486], ["Ta", 0.11, 3.056, 19.523], ["Ta", 2.711, 1.557, 20.935], ["Ta", 2.817, 10.4, 20.935], ["Ta", 0.199, 5.978, 20.904], ["Si", 1.55, 12.616, 21.683], ["Si", -1.062, 8.184, 21.671], ["Si", 1.459, 3.772, 21.67], ["Si", 0.149, 1.558, 21.678], ["Si", 0.249, 10.399, 21.678], ["Si", 2.765, 5.978, 21.658]]}, "run_times": ["r²SCAN relaxation of a bulk crystal, in our DFT code (1 atoms): 4 s on 8 vCPUs (AMD EPYC).", "r²SCAN relaxation of a bulk crystal, in our DFT code (6 atoms): 17 s on 16 vCPUs (Intel Xeon).", "r²SCAN relaxation of the bulk crystals on their common plane lattice, in our DFT code (6 atoms): 67 s on 16 vCPUs (AMD EPYC).", "search for the stack's forms with the learned potentials PET-MAD-XS and PET-MAD, 2 runs (94 atoms): 849 to 977 s each on 16 vCPUs (AMD EPYC, Intel Xeon).", "r²SCAN relaxation of the stack, in our DFT code, 5 runs (93 to 96 atoms): 510 to 1,977 s each on 16 vCPUs (AMD EPYC, Intel Xeon).", "r²SCAN single point of a strained bulk crystal, in our DFT code (1 atoms): 32 s on 16 vCPUs (AMD EPYC).", "r²SCAN single point, in our DFT code, 4 runs (48 to 94 atoms): 565 to 2,560 s each on 16 vCPUs (AMD EPYC, Intel Xeon).", "r²SCAN relaxation of one of the parted halves, in our DFT code, 2 runs (48 to 50 atoms): 62 to 263 s each on 16 vCPUs (AMD EPYC, Intel Xeon).", "PBEsol relaxation of a bulk crystal, in our DFT code (1 atoms): 6 s on 8 vCPUs (AMD EPYC).", "PBEsol relaxation of a bulk crystal, in our DFT code (6 atoms): 22 s on 16 vCPUs (Intel Xeon).", "PBEsol single point, in our DFT code, 3 runs (48 to 94 atoms): 364 to 563 s each on 16 vCPUs (AMD EPYC, Intel Xeon).", "RPBE relaxation of a bulk crystal, in our DFT code (1 atoms): 6 s on 8 vCPUs (AMD EPYC).", "RPBE relaxation of a bulk crystal, in our DFT code (6 atoms): 38 s on 16 vCPUs (Intel Xeon).", "RPBE single point, in our DFT code, 3 runs (48 to 94 atoms): 470 to 1,895 s each on 16 vCPUs (AMD EPYC, Intel Xeon).", "PBEsol single point of a strained bulk crystal, in our DFT code (1 atoms): 224 s on 16 vCPUs (Intel Xeon).", "RPBE single point of a strained bulk crystal, in our DFT code (1 atoms): 75 s on 16 vCPUs (Intel Xeon).", "r²SCAN transmission in our DFT code, 2 runs (189 atoms): 96 to 98 s each on one H100.", "PBEsol transmission in our DFT code, 2 runs (189 atoms): 96 to 471 s each on one H100.", "LAK transmission in our DFT code (189 atoms): 121 s on one H100.", "PBEsol+SOC transmission in our DFT code (189 atoms): 558 s on one H100."]}